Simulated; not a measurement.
{"formula": "Ti2ZnC", "space_group": "P6_3/mmc", "property": "shifts of the vibrations at Γ with pressure", "method": {"name": "harmonic modes at Γ, from force constants by perturbation theory in r²SCAN, in cells with 2% less and more volume, with the shape and atoms relaxed", "program": "The DFT code, with our own scripts for the modes and their slopes", "known_error": "In our only test on a metal, Sb, the slope was nearly twice the measured one, while in 14 insulators without moments, half of 62 measured slopes, all under 10 cm⁻¹ per GPa, were met within 0.4."}, "notes": ["A Grüneisen parameter is −d ln ν/d ln V, and a slope is that times the frequency over the bulk modulus, both at zero pressure and 0 K.", "In our tests, two codes' Grüneisen parameters differed by up to 0.15 for lines above 170 cm⁻¹, and mostly by up to 0.4 for those from 90 to 150, and none under 90 was compared. For a line near 90 cm⁻¹ that pressure softens fast, they were −5.9 and −4.4.", "In our tests on 20 non-magnetic metals in r²SCAN, 1.5 times the k-points along each axis changed the highest line's Grüneisen parameter by 3% or less in 18, and by 10 and 14% in the other two.", "The k-points can move a metal's low modes far: in our tests a denser mesh raised one by half in one metal, and made a large imaginary one real in another."], "caution": "Some of these results are doubtful; see the notes after them.", "structure": {"cell": {"a": 3.042, "c": 13.663}, "sites": [["Ti", "4f", "1/3", "2/3", 0.5846], ["Zn", "2c", "1/3", "2/3", 0.25], ["C", "2a", 0, 0, 0]], "relaxed_in": "r²SCAN", "starting_structure": "a calculated one from the Open Quantum Materials Database"}, "values": {"highest_mode_slope_cm-1_per_GPa": 3.8, "highest_mode_gruneisen_parameter": 0.79, "least_gruneisen_parameter_of_modes_from_50_cm-1": 0.79, "modes": [{"frequency_cm-1": 64, "symmetry": "E2u", "allowed_in": "neither Raman nor infrared", "gruneisen_parameter": 2.0, "slope_cm-1_per_GPa": 1.0, "kinetic_energy_and_motion": "Ti 89%"}, {"frequency_cm-1": 93, "symmetry": "E2g", "allowed_in": "Raman", "gruneisen_parameter": 1.9, "slope_cm-1_per_GPa": 1.4, "kinetic_energy_and_motion": "Zn 99%"}, {"frequency_cm-1": 122, "symmetry": "E1u", "allowed_in": "infrared", "gruneisen_parameter": 2.1, "slope_cm-1_per_GPa": 1.9, "kinetic_energy_and_motion": "Zn 62%, Ti 34%"}, {"frequency_cm-1": 137, "symmetry": "B2u", "allowed_in": "neither Raman nor infrared", "gruneisen_parameter": 2.4, "slope_cm-1_per_GPa": 2.5, "kinetic_energy_and_motion": "Ti 90%"}, {"frequency_cm-1": 155, "symmetry": "B1g", "allowed_in": "neither Raman nor infrared", "gruneisen_parameter": 2.2, "slope_cm-1_per_GPa": 2.6, "kinetic_energy_and_motion": "Zn 98%"}, {"frequency_cm-1": 204, "symmetry": "A2u", "allowed_in": "infrared", "gruneisen_parameter": 2.65, "slope_cm-1_per_GPa": 4.1, "kinetic_energy_and_motion": "Zn 62%, Ti 35%"}, {"frequency_cm-1": 251, "symmetry": "E1g", "allowed_in": "Raman", "gruneisen_parameter": 0.82, "slope_cm-1_per_GPa": 1.6, "kinetic_energy_and_motion": "Ti 100%"}, {"frequency_cm-1": 254, "symmetry": "E2g", "allowed_in": "Raman", "gruneisen_parameter": 0.81, "slope_cm-1_per_GPa": 1.6, "kinetic_energy_and_motion": "Ti 99%"}, {"frequency_cm-1": 353, "symmetry": "B1g", "allowed_in": "neither Raman nor infrared", "gruneisen_parameter": 0.86, "slope_cm-1_per_GPa": 2.3, "kinetic_energy_and_motion": "Ti 98%"}, {"frequency_cm-1": 354, "symmetry": "A1g", "allowed_in": "Raman", "gruneisen_parameter": 0.94, "slope_cm-1_per_GPa": 2.5, "kinetic_energy_and_motion": "Ti 100%"}, {"frequency_cm-1": 579, "symmetry": "A2u", "allowed_in": "infrared", "gruneisen_parameter": 0.86, "slope_cm-1_per_GPa": 3.8, "kinetic_energy_and_motion": "C 90%; stretches Ti–C"}, {"frequency_cm-1": 595, "symmetry": "B2u", "allowed_in": "neither Raman nor infrared", "gruneisen_parameter": 0.88, "slope_cm-1_per_GPa": 4.0, "kinetic_energy_and_motion": "C 90%; stretches Ti–C"}, {"frequency_cm-1": 637, "symmetry": "E2u", "allowed_in": "neither Raman nor infrared", "gruneisen_parameter": 0.8, "slope_cm-1_per_GPa": 3.9, "kinetic_energy_and_motion": "C 89%; stretches Ti–C"}, {"frequency_cm-1": 638, "symmetry": "E1u", "allowed_in": "infrared", "gruneisen_parameter": 0.79, "slope_cm-1_per_GPa": 3.8, "kinetic_energy_and_motion": "C 89%; stretches Ti–C"}], "bulk_modulus_GPa": 131, "percent_change_of_axes_for_1_percent_of_volume": {"a": 0.29, "c": 0.42}}, "ground_state": {"method": "r²SCAN", "program": "dft", "energy_above_hull_meV_per_atom": 62, "magnetic_order": "none"}, "notes_on_the_results": {"notes": ["If it's really a metal, free electrons largely hide the infrared lines.", "A separate calculation of its harmonic spectrum, by frozen waves, found no imaginary mode at its own wavevectors.", "The remaining notes are on the crystal's structure and ground state.", "Another structure of this formula, one from Alexandria in space group R-3m, lies 28 meV per atom below the crystal."]}, "run_times": {"this_property": ["r²SCAN relaxation in a fixed cell, 5 runs (8 atoms, 1,024 k-points): from 7 s (2 steps) to 16 s (3 steps) on 16 vCPUs, summing to 58 s.", "r²SCAN DFPT Γ-point phonons with their ground state, 3 runs (8 atoms, 1,024 k-points): 3.9 to 5.0 min each on 16 vCPUs (Intel Xeon), summing to 13 min.", "Together these used 3.8 vCPU-hours."]}}